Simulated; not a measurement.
{"formula": "C4H5O2N3", "space_group": "P2_1", "property": "refractive index and optical absorption", "method": {"name": "r²SCAN+rVV10 by independent particles, moved to HSE06's gap, without excitons, local fields, phonons or spin–orbit coupling", "program": "dft", "known_error": "In our tests on three crystals of molecules or rare-gas atoms the refractive index was 6 to 9% too high, partly because their relaxed cells are denser than the measured ones."}, "notes": ["Local fields, which are strong in a molecule or a molecular ion, would lower the index most along its bonds, and can halve the birefringence, though they hardly changed a carbonate's.", "The onsets rest on HSE06's gap, which is too narrow in such crystals, and leave out excitons, which lower a real edge and so take back much of that error, or reverse it. In our two tests, that gap lay 0.3 and 0.4 eV above the measured edge of absorption.", "Coordinates of k are in the reciprocal axes of the conventional cell.", "The remaining notes are on the crystal's structure and ground state.", "In a crystal of molecules, the gap in r²SCAN+rVV10 was typically 35 to 45% narrower than by G₀W₀ in our tests."], "caution": "The crystal's structure or ground state is in some doubt; see the notes after the results.", "values": {"refractive_index_at_long_wavelengths": 1.77, "electronic_permittivity": 3.12, "refractive_index_at_589_nm": 1.8, "refractive_index_at_589_nm_by_polarisation": {"at 28° from a": 1.69, "along b": 1.76, "at 27° from c": 1.94}, "birefringence_at_long_wavelengths": 0.232, "birefringence_at_589_nm": 0.25, "abbe_number": 30, "onset_of_direct_absorption_at_1_per_μm_eV": 4.74, "onset_above_band_gap_eV": 0.0, "onset_of_direct_absorption_at_10_per_μm_eV": 5.13, "direct_absorption_at_589_nm_per_μm": 0, "efficiency_of_an_ideal_solar_cell_0.5_μm_thick_by_direct_absorption_percent": 0.0}, "structure": {"cell": {"a": 4.565, "b": 4.935, "c": 10.511, "beta": 90.55}, "sites": [["C", "2a", 0.0541, 0, 0.1235], ["C", "2a", 0.0562, 0.391, 0.6767], ["C", "2a", 0.1282, 0.5714, 0.7764], ["C", "2a", 0.3487, 0.7872, 0.775], ["H", "2a", 0.0767, 0.0819, 0.0292], ["H", "2a", 0.1336, 0.2077, 0.5084], ["H", "2a", 0.2794, 0.5582, 0.318], ["H", "2a", 0.3547, 0.48, 0.5468], ["H", "2a", 0.3842, 0.6712, 0.1203], ["O", "2a", 0.3858, 0.9211, 0.876], ["O", "2a", 0.4868, 0.8223, 0.6712], ["N", "2a", 0.1557, 0.7261, 0.2819], ["N", "2a", 0.1599, 0.3846, 0.5562], ["N", "2a", 0.2207, 0.7947, 0.1605]], "relaxed_in": "r²SCAN+rVV10", "starting_structure": "a measured one from the Crystallography Open Database"}, "ground_state": {"method": "r²SCAN+rVV10", "program": "dft", "energy_above_hull_meV_per_atom": 168, "magnetic_order": "none"}, "notes_on_the_results": {"notes": ["Every transition is moved up by 0.93 eV, which makes the least direct gap 4.74 eV, as in HSE06. That is also its band gap.", "The transition across r²SCAN+rVV10's least direct gap, at the zone-boundary point k = (0.5, 0, 0), is weak: its Kane energy 2|p|²/m is 0.90 eV, as a mean over polarisations. The first transition at that point whose mean Kane energy is 1 eV or more lies 0.60 eV higher.", "Some polarisation reaches 1 per μm at 4.74 eV, and at 5.09 eV all of them do, a spread of 0.34 eV. The first polarisation lies at 19° from a and the last at 18° from c, 89° apart.", "Up to 12 eV, the mean ε₂, smoothed by 0.1 eV, has peaks of 4.0 at 6.0 eV, 4.5 at 7.0 eV, 1.4 at 9.0 eV and 1.8 at 10.4 eV.", "The remaining notes are on the crystal's structure and ground state.", "Its volume ends 8% smaller than in the measured structure from which it began. The calculation leaves out thermal and zero-point expansion.", "Learned potentials relaxed some other structures of this formula and put them higher, and DFT didn't calculate them, so one may still be lower."]}, "run_times": {"this_property": ["HSE06 single point with band energies (28 atoms, 24 k-points, bands at 4 k-points): 17 s on 16 vCPUs (AMD EPYC).", "r²SCAN+rVV10 single point with independent-particle optics (28 atoms, 72 k-points, 36-point k-mesh for the optics, 111 bands, k·p interpolation between the k-points): 17 s on 16 vCPUs (AMD EPYC).", "r²SCAN+rVV10 single point with independent-particle optics (28 atoms, 72 k-points, 1 k-point for the optics, 41 empty bands): 18 s on 16 vCPUs (AMD EPYC).", "Together these used 14 vCPU-minutes."]}}